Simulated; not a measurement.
{"formula": "La2Pt3Ge4Si", "space_group": "P-4m2", "property": "plasma frequency and Fermi velocity", "method": {"name": "r²SCAN", "program": "The DFT code and BoltzTraP2 26.3.1", "known_error": "In our tests on 28 metals, its plasma frequencies missed the measured ones by 13% in the median and were mostly too high, most of all in the magnets Fe and FeSn, at 1.7 and 2.6 times the measured."}, "notes": ["BoltzTraP2 interpolated the bands from 660 irreducible k-points. The sums over the Fermi surface are at 300 K, without spin–orbit coupling. The plasma frequency is Drude's, unscreened. All electrons are taken to have one mean free path λ, which isn't calculated. Correlations that make electrons heavier are left out."], "values": {"plasma_frequency_eV": 3.7, "rms_fermi_velocity_1e5_m_per_s": 5.39, "resistivity_times_mean_free_path_1e-16_ohm_m2": 20.7, "lowest_plasma_frequency_eV": 2.72, "highest_plasma_frequency_eV": 4.1, "resistivity_times_mean_free_path_along_best_axis_1e-16_ohm_m2": 17.5, "resistivity_times_mean_free_path_along_worst_axis_1e-16_ohm_m2": 32.3}, "structure": {"cell": {"a": 4.418, "c": 9.997}, "sites": [["La", "2g", 0, 0.5, 0.2514], ["Pt", "1a", 0, 0, 0], ["Pt", "2g", 0, 0.5, 0.6214], ["Ge", "1c", 0.5, 0.5, 0.5], ["Ge", "1d", 0, 0, 0.5], ["Ge", "2g", 0, 0.5, 0.8686], ["Si", "1b", 0.5, 0.5, 0]], "relaxed_in": "r²SCAN", "starting_structure": "a calculated one from the Alexandria database"}, "ground_state": {"method": "r²SCAN", "program": "dft", "energy_above_hull_meV_per_atom": 74, "magnetic_order": "none"}, "notes_on_the_results": {"notes": ["The plasma frequency is 4.10 eV in the ab plane and 2.72 along c, with a root mean square of 3.70. On their own k-mesh, these sums have 0.35 states per eV and atom at the Fermi level.", "The resistivity times λ is 17.5 × 10⁻¹⁶ Ω m² in the ab plane and 32.3 along c, with a harmonic mean of 20.7."]}, "run_times": {"this_property": ["r²SCAN single point with band energies (10 atoms, 256 k-points, bands at 50 k-points): 28 s on 4 vCPUs (AMD EPYC).", "r²SCAN single point with band energies, 6 runs (10 atoms, 256 k-points): from 16 s (bands at 115 k-points) to 38 s (bands at 320 k-points) on 16 vCPUs (AMD EPYC), summing to 2.7 min.", "BoltzTraP2, band interpolation and Boltzmann transport, 4 runs (10 atoms, 5 bands): from 3 s (115 irreducible k-points) to 7 s (660 irreducible k-points) on 4 vCPUs (Intel Xeon), summing to 19 s.", "Together these used 46 vCPU-minutes."]}}